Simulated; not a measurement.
{"formula": "LiEu3O4", "space_group": "Pnma", "property": "plasma frequency and Fermi velocity", "method": {"name": "r²SCAN", "program": "The DFT code and BoltzTraP2 26.3.1", "known_error": "In our tests on 28 metals, its plasma frequencies missed the measured ones by 13% in the median and were mostly too high, most of all in the magnets Fe and FeSn, at 1.7 and 2.6 times the measured."}, "notes": ["BoltzTraP2 interpolated the bands from 574 irreducible k-points. The sums over the Fermi surface are at 300 K, without spin–orbit coupling. The plasma frequency is Drude's, unscreened. All electrons are taken to have one mean free path λ, which isn't calculated. Correlations that make electrons heavier are left out.", "r²SCAN puts europium's filled 4f states too high, so the real crystal may be a semiconductor, with no Fermi surface.", "These are the figures of the magnetic order that is given, and can change much with that order.", "The remaining notes are on the crystal's structure and ground state.", "r²SCAN can make the volume of a compound of divalent Eu 5% too small.", "r²SCAN can choose the wrong magnetic order in a metal."], "caution": "The crystal's structure or ground state is in some doubt; see the notes after the results.", "values": {"plasma_frequency_eV": 0.45, "rms_fermi_velocity_1e5_m_per_s": 0.28, "resistivity_times_mean_free_path_1e-16_ohm_m2": 72.9, "lowest_plasma_frequency_eV": 0.33, "highest_plasma_frequency_eV": 0.6, "resistivity_times_mean_free_path_along_best_axis_1e-16_ohm_m2": 41.0, "resistivity_times_mean_free_path_along_worst_axis_1e-16_ohm_m2": 139, "spin_polarisation_of_current_percent": 100}, "structure": {"cell": {"a": 11.367, "b": 3.447, "c": 11.62}, "sites": [["Li", "4c", 0.1531, 0.25, 0.0959], ["Eu", "4c", 0.1313, 0.25, 0.574], ["Eu", "4c", 0.3591, 0.25, 0.7969], ["Eu", "4c", 0.3991, 0.25, 0.3899], ["O", "4c", 0.022, 0.25, 0.3844], ["O", "4c", 0.2394, 0.25, 0.9614], ["O", "4c", 0.2693, 0.25, 0.2181], ["O", "4c", 0.4449, 0.25, 0.6059]], "relaxed_in": "r²SCAN", "starting_structure": "a measured one from the Crystallography Open Database"}, "ground_state": {"method": "r²SCAN", "program": "dft", "energy_above_hull_meV_per_atom": 0, "magnetic_order": "ferromagnetic"}, "notes_on_the_results": {"notes": ["The plasma frequency is 0.60 eV along b, 0.38 along a and 0.33 along c, with a root mean square of 0.45.", "The resistivity times λ is 41.0 × 10⁻¹⁶ Ω m² along b, 105 along a and 139 along c, with a harmonic mean of 72.9.", "The mean plasma frequency is 0.45 eV for the majority spin and 0.00 eV for the minority spin, which add in squares. In these sums the two spins have 1.39 and 0.00 states per eV and atom. With one relaxation time, the current's spin polarisation is 100%, in favour of the majority spin.", "The remaining notes are on the crystal's structure and ground state.", "Its Eu has a moment of about 6 μB, which marks it as trivalent, or nearly so. The real trivalent ion has no moment in its ground state, since its orbital moment, which is left out here, cancels its spin. r²SCAN also puts its one empty majority-spin 4f level at or just above the Fermi level, which closes any real gap or makes it far too narrow.", "r²SCAN puts europium's filled 4f states too high, which often closes a gap, and then makes its magnetic order unreliable. In that functional the crystal's electrons nearly fill whole bands, so the real one may well be a semiconductor."]}, "run_times": {"this_property": ["r²SCAN single point with band energies, 14 runs (32 atoms, 180 k-points, spin-polarised): from 72 s (bands at 40 k-points) to 3.5 min (bands at 160 k-points) on 16 vCPUs, summing to 34 min.", "BoltzTraP2, band interpolation and Boltzmann transport, 4 runs (32 atoms, 47 bands): from 6 s (40 irreducible k-points) to 13 s (574 irreducible k-points) on 4 vCPUs (AMD EPYC), summing to 35 s.", "Together these used 9.1 vCPU-hours."]}}